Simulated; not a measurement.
{"formula": "Ca5PbSe6", "space_group": "C2/m", "property": "electric field gradients and quadrupole couplings", "method": {"name": "r²SCAN+rVV10", "program": "dft", "known_error": "In our tests on 74 crystals, 83 quadrupole couplings of various elements lay typically 10% from the measured ones, and within 25% four times in five, though small ones can be far off."}, "notes": ["The gradients are for atoms at rest. Vzz is the tensor's principal value of largest size. A coupling is the size of eQVzz/h, for the isotope's tabulated quadrupole moment Q (Stone, IAEA, INDC(NDS)-0833, 2021). A site's number counts its element's sites in the structure's order.", "Spin–orbit coupling is left out, which can move the gradients at and beside Pb. In our tests it moved some heavy elements' by next to nothing, and Bi's in Bi₂Se₃ by over half.", "We haven't compared a gradient at Pb with measurement, so the known error doesn't cover it.", "The remaining notes are on the crystal's structure and ground state.", "The gap in r²SCAN+rVV10 is typically 20 to 30% too narrow, by our tests."], "values": {"sites": {"Ca1": {"Vzz_1e21_V_per_m2": -0.59, "asymmetry": 0.71, "Vzz_axis": "towards a neighbouring Se", "isotope": "43Ca", "quadrupole_coupling_size_MHz": 0.578, "highest_NQR_line_MHz": 0.117}, "Ca2": {"Vzz_1e21_V_per_m2": 0.36, "asymmetry": 0.21, "Vzz_axis": "at 80° to its shortest bond (to Se)", "isotope": "43Ca", "quadrupole_coupling_size_MHz": 0.356, "highest_NQR_line_MHz": 0.076}, "Ca3": {"Vzz_1e21_V_per_m2": -0.184, "asymmetry": 0.29, "Vzz_axis": "at 48° to its shortest bond (to Se)", "isotope": "43Ca", "quadrupole_coupling_size_MHz": 0.182, "highest_NQR_line_MHz": 0.039}, "Pb": {"Vzz_1e21_V_per_m2": 1.03, "asymmetry": 0.08}, "Se1": {"Vzz_1e21_V_per_m2": 5.04, "asymmetry": 0.23}, "Se2": {"Vzz_1e21_V_per_m2": 5.3, "asymmetry": 0.1}}}, "structure": {"cell": {"a": 7.299, "b": 12.64, "c": 7.293, "beta": 109.5}, "sites": [["Ca", "2a", 0, 0, 0], ["Ca", "4g", 0, 0.3358, 0], ["Ca", "4h", 0, 0.1673, 0.5], ["Pb", "2d", 0, 0.5, 0.5], ["Se", "4i", 0.2437, 0, 0.7542], ["Se", "8j", 0.2445, 0.1705, 0.2456]], "relaxed_in": "r²SCAN+rVV10", "starting_structure": "a calculated one from the Alexandria database"}, "ground_state": {"method": "r²SCAN+rVV10", "program": "dft", "energy_above_hull_meV_per_atom": 13, "magnetic_order": "none"}, "run_times": {"this_property": ["r²SCAN+rVV10 single point with electric field gradients (12 atoms, 5×5×5 k-mesh): 11 s on 16 vCPUs (Intel Xeon)."]}}